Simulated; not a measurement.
{"material": "amorphous SiO₂/largely crystalline HfO₂ with an oxide layer of 50% Ca and 50% Zr", "family": "dipole layers between amorphous silica and largely crystalline hafnia", "design": {"dopant": "Zr", "codopant": "Ca", "share": 50}, "added_cations_1e14_per_cm2": {"Ca": 3.63, "Zr": 3.63}, "method": "Learned potentials made this structure. NEP89 quenched the two films, and PET-MAD relaxed them, and then, with every mass set to 25 u, melted the middle of the stack at 5000 K, held it at 3200 K for 4.5 ps, cooled it to 1400 K in 9 ps and then to 100 K, and relaxed it. r²SCAN at 500 eV (PAW, Γ point, dipole correction) then relaxed it for up to 12 steps, towards 0.12 eV/Å. Atoms tagged 0 stayed where the potentials put them, and those tagged 2 moved as one body. The undoped stacks' and crystalline oxides' values were calculated beforehand in the DFT code, with the same PAW files. A threshold shift is the vacuum step of a blank, which is the same stack with a layer of HfO₂, less this stack's.", "check_against_measurements": "This method missed its check: for six elements, differences between mean shifts were 0.32 V off, where 0.25 was allowed and predicting no change gives 0.44. That supports a large change's direction, and not its size. The other quantities are unchecked. No measured shift was compared for Ca. No measured shift was compared for Zr.", "limits": "There is no silicon channel, gate metal or fixed charge, and the layer was put at the interface by hand. The potentials have no explicit long-range electrostatics. PET-MAD's energies favour large dipoles more than r²SCAN's do, so it probably exaggerates differences between layers. The slab's free faces can set its gap. The melt's height is fixed by an assumed volume for each oxide, which the added thickness mostly repeats.", "note": "This is one small glass. Its step scatters from glass to glass by 0.6 to 1.2 V, depending on the layer, so only the mean of many is a prediction. A state's shares are as the DFT code divides it among the atoms, and another division would give other shares.", "zero_of_the_shifts": "The blank only adds HfO₂ to HfO₂, which should shift nothing, yet its vacuum step lies 0.26 ± 0.05 V from that of the stack with no layer, for an unknown cause. So the zero of these shifts is unsure by about that much, and those from the blank were mostly more negative than the measured ones.", "threshold_shift_of_all_cells_V": {"mean": -0.482, "standard_error": 0.075, "cells": 127, "mean_from_the_stack_with_no_layer": -0.213}, "r2SCAN": {"vacuum_step_hafnia_less_silica_eV": -0.001, "slab_gap_eV": 4.094, "highest_filled_state_shares": {"Si": 0.0, "O": 0.95, "Hf": 0.05, "Zr": 0.0, "Ca": 0.0}, "lowest_empty_state_shares": {"Si": 0.26, "O": 0.68, "Hf": 0.01, "Zr": 0.01, "Ca": 0.04}, "threshold_shift_V": -1.916, "largest_force_left_eV_per_angstrom": 0.099, "dopants": {"Ca": {"effective_coordination_number": 4.57, "oxygen_bond_angstrom": 2.299, "share_of_its_oxygens_on_Si": 0.5, "share_of_its_oxygens_on_Hf": 0.5}, "Zr": {"effective_coordination_number": 5.26, "oxygen_bond_angstrom": 2.072, "share_of_its_oxygens_on_Si": 0.45, "share_of_its_oxygens_on_Hf": 0.5}}, "Si_O_Si_bridges": 41, "oxygens_on_one_Si": 14, "O_O_bonds": 0}, "structure_from_the_learned_potentials": {"cell_angstrom": [10.5, 10.5, 29.0], "elements": "Si Si O O Si O Si O O O O O Si O O O Si O O O O Si O O Si O O O O O Si O O O O O O Si O O Si O O O Si O O O O O O Si O Si O O O Si O Si Si O Si Si Si Si Si O Si O Si O O O O Hf O Hf O O Hf O O Hf Hf Hf O Hf Hf O Hf O O O O O O O O Hf Hf O O O Hf Hf O Hf O O O O O Hf O O Hf Hf O O O Hf O O O O O Hf O O O Hf Hf O O O O Hf Hf Hf O O O O O Zr O O Zr Zr O Zr O O Ca O O Ca O Ca O O O Ca", "tags": "11101100101010010100111100111001100011101110011100100000011110100000011022212222111112112111122221212221221222112112221111211121112221221121212111111111111111111111", "positions_angstrom": [[9.501, 9.832, 13.012], [0.31, 5.975, 10.616], [9.823, 7.171, 10.118], [8.092, 8.083, 7.849], [0.325, 3.321, 8.999], [0.474, 9.504, 12.455], [3.524, 4.917, 7.874], [3.116, 3.634, 6.93], [3.362, 0.337, 10.867], [4.098, 6.416, 5.383], [6.712, 3.874, 16.374], [0.769, 2.7, 5.953], [9.35, 3.603, 11.364], [2.774, 8.664, 6.352], [2.64, 6.227, 7.515], [5.778, 5.007, 10.164], [5.498, 5.743, 6.015], [0.678, 4.872, 9.385], [1.29, 6.825, 5.427], [4.812, 10.078, 5.946], [8.849, 2.398, 12.334], [4.401, 4.632, 10.858], [1.573, 6.614, 11.341], [3.263, 8.319, 12.56], [6.309, 0.128, 6.141], [5.06, 5.32, 7.521], [4.664, 4.996, 15.043], [5.633, 9.687, 9.993], [3.426, 4.463, 9.507], [6.863, 2.955, 7.584], [2.055, 2.389, 6.91], [7.975, 3.968, 10.66], [5.068, 1.717, 9.274], [10.346, 6.828, 7.768], [1.585, 2.335, 8.468], [8.13, 5.674, 8.862], [1.44, 1.535, 12.768], [7.852, 1.304, 11.429], [6.36, 1.357, 12.047], [6.619, 6.899, 5.959], [1.045, 5.278, 14.594], [10.443, 2.728, 10.453], [3.892, 5.759, 11.894], [3.594, 10.123, 8.382], [2.75, 7.057, 6.122], [7.441, 6.496, 11.489], [4.374, 3.187, 11.744], [8.524, 10.399, 11.781], [6.418, 1.572, 5.381], [9.166, 7.465, 5.527], [7.704, 1.556, 9.822], [3.431, 10.082, 6.775], [10.021, 4.987, 6.016], [7.791, 7.989, 6.241], [2.642, 0.963, 6.411], [6.151, 4.342, 5.407], [6.517, 0.387, 7.726], [2.744, 6.793, 12.471], [1.014, 4.002, 13.611], [4.456, 0.168, 9.638], [5.105, 2.061, 12.823], [9.66, 3.036, 7.937], [7.332, 5.42, 10.317], [9.029, 7.041, 8.688], [10.364, 6.546, 6.157], [6.956, 3.012, 5.951], [6.589, 1.735, 8.611], [8.534, 3.008, 5.554], [9.867, 3.431, 6.362], [10.042, 5.016, 11.705], [6.036, 4.204, 14.888], [7.341, 9.453, 5.688], [6.01, 7.276, 23.612], [8.402, 9.025, 21.605], [3.202, 0.275, 23.56], [8.579, 2.116, 19.491], [5.68, 2.026, 21.801], [9.819, 0.272, 22.09], [6.009, 0.276, 23.613], [3.152, 9.027, 21.603], [1.681, 0.057, 16.838], [5.937, 8.141, 13.67], [4.261, 0.773, 13.32], [3.074, 2.175, 19.442], [3.233, 5.499, 19.412], [7.153, 9.025, 23.19], [4.496, 5.08, 17.814], [0.573, 3.271, 17.349], [4.568, 7.276, 22.086], [3.567, 9.954, 17.343], [5.413, 0.257, 18.001], [1.61, 1.56, 18.279], [9.534, 0.478, 14.205], [5.68, 5.525, 21.8], [3.152, 2.027, 21.603], [0.76, 0.272, 23.616], [3.152, 5.529, 21.604], [6.31, 10.071, 16.361], [8.45, 3.776, 23.564], [8.782, 5.46, 19.423], [1.905, 5.523, 23.191], [6.009, 3.777, 23.614], [0.43, 9.024, 21.803], [1.526, 9.336, 18.952], [7.154, 5.525, 23.191], [1.905, 2.023, 23.19], [8.817, 8.487, 13.496], [7.154, 2.025, 23.191], [0.76, 3.774, 23.619], [3.2, 3.775, 23.559], [7.33, 3.894, 19.479], [4.229, 7.156, 20.067], [8.401, 2.027, 21.606], [3.564, 6.061, 16.34], [10.426, 9.738, 17.04], [3.201, 7.276, 23.562], [9.817, 7.273, 22.091], [4.568, 3.776, 22.086], [4.103, 0.33, 19.858], [1.964, 3.969, 18.889], [4.428, 3.763, 19.95], [5.845, 3.575, 18.231], [0.429, 5.523, 21.804], [9.778, 3.728, 20.006], [1.205, 1.868, 15.854], [9.734, 7.24, 19.863], [0.429, 2.024, 21.806], [9.98, 9.121, 18.987], [9.508, 2.084, 17.76], [4.403, 2.141, 17.887], [0.761, 7.273, 23.615], [1.906, 9.022, 23.19], [9.817, 3.773, 22.092], [2.269, 9.964, 14.907], [8.45, 7.276, 23.565], [8.451, 0.274, 23.563], [6.865, 1.585, 18.497], [3.417, 8.82, 19.248], [4.569, 0.277, 22.088], [0.161, 2.258, 14.217], [5.68, 9.026, 21.8], [9.563, 0.33, 19.952], [8.401, 5.528, 21.606], [5.507, 8.9, 18.707], [4.853, 7.53, 16.316], [6.723, 7.892, 17.301], [1.732, 4.886, 16.049], [9.645, 3.447, 15.532], [7.473, 7.063, 13.545], [2.256, 10.212, 12.928], [7.45, 6.118, 18.047], [8.631, 5.255, 16.05], [8.207, 9.032, 18.014], [9.824, 4.977, 17.707], [8.533, 0.289, 16.4], [10.112, 5.993, 14.838], [2.685, 6.919, 18.075], [4.542, 9.371, 15.129], [5.72, 2.836, 14.079], [5.376, 9.426, 12.033], [2.207, 6.352, 13.976], [7.281, 4.989, 14.184], [7.739, 7.09, 15.658], [2.347, 2.275, 10.899]]}, "structure_after_r2SCAN": {"cell_angstrom": [10.5, 10.5, 29.0], "elements": "Si Si O O Si O Si O O O O O Si O O O Si O O O O Si O O Si O O O O O Si O O O O O O Si O O Si O O O Si O O O O O O Si O Si O O O Si O Si Si O Si Si Si Si Si O Si O Si O O O O Hf O Hf O O Hf O O Hf Hf Hf O Hf Hf O Hf O O O O O O O O Hf Hf O O O Hf Hf O Hf O O O O O Hf O O Hf Hf O O O Hf O O O O O Hf O O O Hf Hf O O O O Hf Hf Hf O O O O O Zr O O Zr Zr O Zr O O Ca O O Ca O Ca O O O Ca", "tags": "11101100101010010100111100111001100011101110011100100000011110100000011022212222111112112111122221212221221222112112221111211121112221221121212111111111111111111111", "positions_angstrom": [[9.676, 9.63, 12.769], [0.318, 5.944, 10.617], [9.842, 7.156, 10.117], [8.092, 8.083, 7.849], [0.326, 3.306, 9.006], [0.649, 9.274, 12.236], [3.524, 4.917, 7.874], [3.116, 3.634, 6.93], [3.416, 0.229, 10.835], [4.098, 6.416, 5.383], [6.925, 3.572, 16.171], [0.769, 2.7, 5.953], [9.4, 3.559, 11.409], [2.774, 8.664, 6.352], [2.64, 6.227, 7.515], [5.839, 4.758, 10.06], [5.498, 5.743, 6.015], [0.651, 4.861, 9.366], [1.29, 6.825, 5.427], [4.812, 10.078, 5.946], [8.894, 2.282, 12.285], [4.478, 4.412, 10.791], [1.651, 6.484, 11.298], [3.448, 8.086, 12.45], [6.309, 0.128, 6.141], [5.06, 5.32, 7.521], [4.884, 4.691, 14.799], [5.663, 9.563, 9.876], [3.444, 4.373, 9.47], [6.863, 2.955, 7.584], [2.055, 2.389, 6.91], [8.058, 3.919, 10.646], [5.095, 1.662, 9.299], [10.346, 6.828, 7.768], [1.585, 2.335, 8.468], [8.13, 5.674, 8.862], [1.57, 1.276, 12.666], [7.988, 1.18, 11.316], [6.485, 1.084, 11.897], [6.619, 6.899, 5.959], [1.215, 4.974, 14.447], [10.498, 2.712, 10.471], [3.988, 5.542, 11.815], [3.594, 10.123, 8.382], [2.75, 7.057, 6.122], [7.354, 6.44, 11.382], [4.479, 2.969, 11.682], [8.758, 10.298, 11.541], [6.418, 1.572, 5.381], [9.166, 7.465, 5.527], [7.778, 1.535, 9.736], [3.431, 10.082, 6.775], [10.021, 4.987, 6.016], [7.791, 7.989, 6.241], [2.642, 0.963, 6.411], [6.151, 4.342, 5.407], [6.517, 0.387, 7.726], [2.868, 6.586, 12.387], [1.129, 3.748, 13.389], [4.506, 0.09, 9.622], [5.244, 1.788, 12.701], [9.66, 3.036, 7.937], [7.337, 5.316, 10.264], [9.029, 7.041, 8.688], [10.364, 6.546, 6.157], [6.956, 3.012, 5.951], [6.589, 1.735, 8.611], [8.534, 3.008, 5.554], [9.867, 3.431, 6.362], [10.038, 5.011, 11.724], [6.268, 3.914, 14.69], [7.341, 9.453, 5.688], [6.258, 6.831, 23.379], [8.65, 8.58, 21.372], [3.451, -0.17, 23.327], [8.798, 1.686, 19.261], [5.929, 1.581, 21.568], [10.067, -0.173, 21.857], [6.258, -0.169, 23.38], [3.401, 8.582, 21.37], [1.855, -0.322, 16.67], [6.089, 7.874, 13.601], [4.424, 0.501, 13.216], [3.294, 1.754, 19.233], [3.476, 5.074, 19.198], [7.402, 8.58, 22.957], [4.708, 4.655, 17.576], [0.782, 2.902, 17.22], [4.816, 6.831, 21.853], [3.755, 9.562, 17.146], [5.606, -0.133, 17.807], [1.797, 1.156, 18.115], [9.69, 0.227, 14.004], [5.929, 5.08, 21.567], [3.4, 1.582, 21.37], [1.009, -0.173, 23.383], [3.4, 5.084, 21.37], [6.495, 9.657, 16.182], [8.699, 3.332, 23.331], [9.001, 5.041, 19.221], [2.154, 5.078, 22.958], [6.258, 3.332, 23.381], [0.679, 8.579, 21.57], [1.732, 8.904, 18.719], [7.403, 5.08, 22.958], [2.154, 1.578, 22.957], [8.926, 8.306, 13.22], [7.403, 1.58, 22.958], [1.008, 3.329, 23.385], [3.449, 3.33, 23.326], [7.56, 3.474, 19.245], [4.479, 6.726, 19.828], [8.65, 1.582, 21.373], [3.762, 5.67, 16.144], [10.618, 9.329, 16.826], [3.45, 6.831, 23.329], [10.066, 6.828, 21.858], [4.817, 3.332, 21.853], [4.32, -0.084, 19.636], [2.2, 3.554, 18.702], [4.678, 3.33, 19.717], [6.06, 3.153, 18.014], [0.678, 5.078, 21.571], [10.018, 3.282, 19.751], [1.384, 1.536, 15.69], [9.969, 6.804, 19.647], [0.678, 1.579, 21.572], [10.188, 8.691, 18.783], [9.71, 1.681, 17.52], [4.603, 1.733, 17.659], [1.01, 6.828, 23.382], [2.155, 8.577, 22.956], [10.066, 3.328, 21.858], [2.425, 9.656, 14.732], [8.699, 6.831, 23.332], [8.699, -0.171, 23.33], [7.086, 1.185, 18.242], [3.625, 8.394, 19.042], [4.818, -0.168, 21.854], [0.312, 1.983, 14.1], [5.928, 8.581, 21.567], [9.806, -0.087, 19.717], [8.65, 5.083, 21.372], [5.714, 8.518, 18.531], [5.033, 7.146, 16.168], [6.905, 7.518, 17.148], [1.93, 4.487, 15.852], [9.812, 3.175, 15.362], [7.64, 6.834, 13.453], [2.432, 9.979, 12.771], [7.696, 5.741, 17.84], [8.841, 4.952, 15.916], [8.408, 8.644, 17.84], [10.07, 4.624, 17.523], [8.719, -0.14, 16.204], [10.316, 5.728, 14.727], [2.877, 6.486, 17.885], [4.67, 9.001, 14.994], [5.964, 2.529, 13.916], [5.615, 9.106, 11.9], [2.372, 6.089, 13.882], [7.496, 4.72, 13.982], [7.96, 6.804, 15.502], [2.367, 2.174, 10.891]]}, "run_times": ["melt and quench of 2 cells with the learned potential PET-MAD, 64 runs (164 atoms): 1,963 to 5,732 s each on 4 vCPUs (AMD EPYC, Intel Xeon).", "r²SCAN relaxation, 127 runs (164 atoms): 104 to 916 s each on 16 vCPUs (AMD EPYC, Intel Xeon).", "HSE06 single point, 4 runs (164 atoms): 477 to 692 s each on 16 vCPUs (AMD EPYC, Intel Xeon)."]}